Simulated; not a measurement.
{"formula": "K3TcO2(CN)4", "space_group": "P-1", "property": "dielectric response", "method": {"name": "r²SCAN perturbation theory, at 0 K", "program": "dft", "known_error": "In our tests against measurements, in r²SCAN, electronic permittivities under 5, in transition metals' compounds, were typically 10% off (4 crystals), and static ones under 20 were 4% off (85, mostly measured at room temperature)."}, "notes": ["The indices and the reflectance, at normal incidence, hold well below the gap and above the vibrations, and the polarisability is by Clausius and Mossotti's relation. A single permittivity is a mean over directions, and the single index and the reflectance follow from the mean electronic permittivity. The principal indices are listed lowest first, and the birefringence is their spread.", "Tensors have x along a and y in the plane of a and b, and a Born tensor is that of the atom at its site's listed position, with a row for each direction of the field. An element's sites are numbered in the structure's order.", "The listed frequencies are harmonic, at Γ and transverse, with each degenerate set given once. Stability away from Γ wasn't calculated.", "The remaining notes are on the crystal's structure and ground state.", "The gap in r²SCAN is typically 20 to 30% too narrow, by our tests."], "structure": {"cell": {"a": 6.285, "b": 6.979, "c": 7.447, "alpha": 108.07, "beta": 109.95, "gamma": 104.39}, "sites": [["K", "1a", 0, 0, 0], ["K", "2i", 0.457, 0.6652, 0.3016], ["Tc", "1g", 0, 0.5, 0.5], ["C", "2i", 0.1003, 0.4012, 0.7493], ["C", "2i", 0.3267, 0.7939, 0.672], ["O", "2i", 0.1612, 0.366, 0.391], ["N", "2i", 0.1537, 0.3405, 0.8808], ["N", "2i", 0.4912, 0.0527, 0.2542]], "relaxed_in": "r²SCAN", "starting_structure": "a measured one from the Crystallography Open Database"}, "values": {"static_permittivity": 5.18, "electronic_permittivity": 2.48, "ionic_permittivity": 2.7, "refractive_index": 1.57, "principal_refractive_indices": [1.524, 1.581, 1.617], "birefringence": 0.093, "reflectance_below_the_gap": 0.05, "electronic_polarisability_Å3_per_formula_unit": 21.1, "static_permittivity_tensor": [[6.25, -0.16, -0.57], [-0.16, 4.49, 0.08], [-0.57, 0.08, 4.8]], "electronic_permittivity_tensor": [[2.48, 0.11, 0.05], [0.11, 2.52, -0.08], [0.05, -0.08, 2.44]], "born_charges_e": [{"site": "K1", "mean": 1.3, "tensor": [[1.23, -0.16, -0.14], [0.1, 1.3, 0.17], [0.01, -0.06, 1.39]]}, {"site": "K2", "mean": 1.17, "tensor": [[1.33, 0.09, 0.02], [-0.04, 1.11, -0.16], [-0.04, 0, 1.08]]}, {"site": "Tc", "mean": 2.22, "tensor": [[3.63, -0.81, -1.08], [-0.59, 1.53, 0.28], [-0.94, 0.32, 1.5]]}, {"site": "C1", "mean": 0.19, "tensor": [[-0.04, 0.05, 0.13], [0.05, 0.32, -0.15], [0.1, -0.18, 0.28]]}, {"site": "C2", "mean": 0.18, "tensor": [[0.1, 0.19, 0.14], [0.19, 0.27, 0], [0.15, 0.01, 0.16]]}, {"site": "O", "mean": -1.46, "tensor": [[-2.31, 0.49, 0.58], [0.4, -0.98, -0.15], [0.57, -0.15, -1.09]]}, {"site": "N1", "mean": -0.92, "tensor": [[-0.59, 0.01, -0.05], [0.02, -1.02, 0.44], [-0.07, 0.44, -1.13]]}, {"site": "N2", "mean": -0.92, "tensor": [[-0.91, -0.34, -0.21], [-0.36, -1.11, -0.2], [-0.25, -0.25, -0.73]]}], "infrared_active_frequencies_cm-1": [75, 89, 102, 103, 116, 121, 133, 141, 174, 183, 214, 229, 326, 333, 415, 448, 479, 485, 778, 2168, 2170], "permittivity_that_each_adds": [0.3, 0.11, 0.21, 0.17, 0.16, 0.33, 0.34, 0.35, 0.1, 0.13, 0.13, 0.11, 0.07, 0.08, 0.0, 0.0, 0.0, 0.0, 0.1, 0.0, 0.0], "other_optical_frequencies_cm-1": [96, 106, 108, 113, 125, 150, 165, 197, 199, 300, 373, 382, 407, 419, 426, 859, 2179, 2194], "highest_polar_longitudinal_frequency_cm-1": 2174}, "ground_state": {"method": "r²SCAN", "program": "dft", "energy_above_hull_meV_per_atom": 194, "magnetic_order": "none"}, "notes_on_the_results": {"notes": ["Of the 2.70 that the ions add to the mean permittivity, 0.35 comes from the vibration at 141 cm⁻¹ (kinetic energy 71% K and 13% N), 0.34 from that at 133 cm⁻¹ (72% K and 13% Tc) and 0.33 from that at 121 cm⁻¹ (83% K). The lowest vibration that adds 0.1 or more is at 75 cm⁻¹ (78% K and 13% N), and adds 0.30. The polar vibrations' mean frequency, weighted by what each adds and taken over inverse squares, is 120 cm⁻¹.", "The lowest optical vibration's kinetic energy is 78% K and 13% N, and the highest one's 56% C and 44% N.", "The structure's symmetry forbids piezoelectricity."]}, "run_times": {"this_property": ["r²SCAN DFPT Γ-point phonons, permittivity and Born charges with their ground state (14 atoms, 72 k-points, further k-points of its own for the field's response): 66 s on 16 vCPUs (Intel Xeon)."]}}